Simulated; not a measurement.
{"formula": "Mg3AgZn8", "space_group": "P3m1", "property": "optical response and colour of a metal", "method": {"name": "r²SCAN", "program": "dft", "known_error": "In our tests on 21 metals, its reflectance near 633 nm missed the measured one by 4 percentage points in the median, but by 19 to 28 in copper, TiN and AuAl₂, and in an earlier test by 38 in VN."}, "notes": ["The spectrum is that of independent particles, without local fields or spin–orbit coupling. The free electrons' damping isn't calculated, but taken as 0.1 eV. The transitions between bands are smeared by 0.1 eV, and their lifetimes, which would smooth peaks and dips, are left out.", "A reflectance is a flat surface's at normal incidence, and the colour is that of its mirror reflection in daylight. They and ε are means over polarisations. The film is free-standing and has that mean ε, and the sunlight is AM1.5G. The sphere is far smaller than the wavelength, and a value for a range is a mean over photon energy.", "The lowest plasmon is taken as the first energy at which ε₁ rises through zero with an ε₂ under 2, or under 5 if that zero is sharp. The strongest peak of energy loss can lie far higher. Over 8 eV ε₁ often grazes zero, so the plasmon can be many eV wide, and another zero could have counted. Its energy hasn't been tested against measurement."], "structure": {"cell": {"a": 5.075, "c": 8.456}, "sites": [["Mg", "1a", 0, 0, 0], ["Mg", "1a", 0, 0, 0.3769], ["Mg", "1b", "1/3", "2/3", 0.5082], ["Ag", "1b", "1/3", "2/3", 0.8749], ["Zn", "1c", "2/3", "1/3", 0.4442], ["Zn", "1c", "2/3", "1/3", 0.9427], ["Zn", "3d", 0.4976, 0.5024, 0.1919], ["Zn", "3d", 0.8357, 0.1643, 0.6939]], "relaxed_in": "r²SCAN", "starting_structure": "a calculated one from the Alexandria database"}, "values": {"unscreened_plasma_energy_of_free_electrons_eV": 5.46, "least_unscreened_plasma_energy_over_polarisations_eV": 5.22, "polarisation_of_plasmon_and_onset": "along c", "lowest_plasmon_eV": 11.9, "interband_onset_eV": null, "reflectance_percent": {"450 nm": 78, "550 nm": 76, "633 nm": 76, "650 nm": 75}, "permittivity_at_633_nm": {"ε1": -25, "ε2": 42}, "interband_ε2": {"0.5 eV": 62, "0.75 eV": 54, "1 eV": 65, "1.25 eV": 55, "1.5 eV": 49, "2 eV": 39, "3 eV": 12, "5 eV": 2.4}, "plasmonic_quality_−ε1/ε2_at_633_nm": 0.59, "colour_CIELAB": {"L*": 90, "a*": 0, "b*": -1, "C*": 1}, "sunlight_absorbed_by_an_opaque_piece_percent": 26, "daylight_through_a_10_nm_film_percent": 10, "width_of_hyperbolic_range_eV": 0.0, "absorption_of_a_small_sphere_in_water_um2_per_um3": {"400 to 700 nm": 7.2, "700 to 1350 nm": 2.6}, "mean_interband_ε2_from_800_to_2500_nm": 56}, "ground_state": {"method": "r²SCAN", "program": "dft", "energy_above_hull_meV_per_atom": 0, "magnetic_order": "none"}, "notes_on_the_results": {"notes": ["The free electrons' plasma energy is 5.46 eV (5.2 across c and 5.9 along c). The plasmon is given for light polarised along c, where the crystal conducts best. With the transitions between bands, the lowest plasmon lies at 11.90 eV, where that polarisation's ε₁ rises through zero and ε₂, with the free electrons' part, is 0.74.", "For light polarised along c, the ε₂ of the transitions between bands is already over 1 at 0.3 eV, the lowest energy that is looked at, so no onset is given. A clear window, in which it stays under 1 just above the plasmon, is looked for only where the plasmon lies under 5 eV.", "The absorption of a small sphere of it in water has no strong, clear peak between 0.5 and 5 eV, but rises to 105 μm² per μm³ by 5 eV. The sphere's plasmon needs ε₁ near −3.5 and a small ε₂.", "From 0.78 eV to 1.14 eV, ε₁ is negative for one polarisation and positive for another. But to count as hyperbolic it has to be larger in size than ε₂ in both, and no such range is 0.05 eV wide. Within that stretch it comes nearest at 0.92 eV, where ε is 16 + 58i across c and −35 + 82i along c."]}, "run_times": {"this_property": ["r²SCAN single point with independent-particle optics (12 atoms, 375 k-points, 132 bands, k·p interpolation between the k-points): 2.4 min on 4 vCPUs (AMD EPYC)."]}}